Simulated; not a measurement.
{"formula": "CuRhF5", "space_group": "C2/c", "property": "band gap and magnetic moments under pressure", "method": {"name": "r²SCAN+rVV10, from cells of slightly less and more volume with the shape and atoms relaxed, at 0 K", "program": "dft", "known_error": "In our tests of r²SCAN on nine mostly stiff crystals without moments, the gap's dE/d ln V was on average 1.0 eV from the measured one and its dE/dP 7 meV per GPa, though a soft crystal's error per GPa can be many times that, and those tests say nothing of a magnet's slopes."}, "notes": ["Its molecules, chains or layers are only weakly bound to one another, so the modulus, and any slope per GPa, is rough.", "The remaining notes are on the crystal's structure and ground state.", "Without a U, the gap in r²SCAN+rVV10 of a compound with moments on an open d shell can be several times too narrow.", "r²SCAN+rVV10 can choose the wrong magnetic order, or give one to a crystal that really has none."], "caution": "The crystal's structure or ground state is in some doubt; see the notes after the results.", "values": {"gap_slope_with_pressure_meV_per_GPa": -51.6, "gap_slope_with_log_volume_eV": 1.22, "least_direct_gap_slope_with_log_volume_eV": 1.2, "log_moment_slope_with_log_volume": 0.08, "hydrostatic_bulk_modulus_GPa": 23.7}, "structure": {"cell": {"a": 5.662, "b": 8.948, "c": 7.121, "beta": 105.27}, "sites": [["Cu", "4e", 0, 0.4633, 0.25], ["Rh", "4a", 0, 0, 0], ["F", "4e", 0, 0.0952, 0.25], ["F", "8f", 0.1728, 0.4035, 0.952], ["F", "8f", 0.2204, 0.1583, 0.6419]], "relaxed_in": "r²SCAN+rVV10", "starting_structure": "a calculated one from the Alexandria database"}, "ground_state": {"method": "r²SCAN+rVV10", "program": "dft", "energy_above_hull_meV_per_atom": 135, "band_gap_eV": 0.72, "magnetic_order": "antiferromagnetic", "kind_of_order_is_decided_in_this_method": false}, "notes_on_the_results": {"notes": ["With 2% less and more volume (steps of 0.02 in ln V), and the shape and atoms relaxed, in the same magnetic order, the pressure changes by +0.52 and −0.43 GPa, which is a bulk modulus of 23.7 GPa. Each 1% of volume changes a by 0.22%, b by 0.73% and c by 0.14%, and the angles too.", "The r²SCAN+rVV10 gap changes by −25 meV when squeezed and by +24 meV when stretched, so dE/d ln V is 1.22 eV and dE/dP is −51.6 meV per GPa.", "The least direct gap changes by −25 meV when squeezed and by +23 meV when stretched, so its dE/d ln V is 1.20 eV and its dE/dP is −50.4 meV per GPa.", "The integral of the spin density's size, which is 0.15 μB per atom, changes by −0.17% when squeezed and by +0.16% when stretched, so d ln m/d ln V is 0.08.", "The remaining notes are on the crystal's structure and ground state.", "The magnetic order is undecided, since the lowest states are too close to rank with confidence.", "The gap depends on the order: in r²SCAN+rVV10 and on the same k-points, another state, with a net moment of 1.0 μB per formula unit, has a gap that is 0.05 eV narrower."]}, "run_times": {"this_property": ["r²SCAN+rVV10 relaxation in a fixed cell, 11 runs (28 atoms, 140 k-points, spin-polarised): from 51 s (1 step) to 5.9 min (5 steps) on 16 vCPUs, summing to 31 min.", "r²SCAN+rVV10 single point with band energies, 3 runs (28 atoms, 140 k-points, spin-polarised): from 42 s (bands at 37 k-points) to 68 s (bands at 74 k-points) on 16 vCPUs (AMD EPYC), summing to 2.7 min.", "Together these used 9.1 vCPU-hours."]}}